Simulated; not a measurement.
{"step": "N2* → 2 N*", "covered_by": "B*, 26 in the cell, or 23.2 a nm²", "face": "Mo(110)", "about": "Part of a network of reactions for the thermal atomic layer deposition of Mo on itself. The slab was cut from the crystal at rev-vdW-DF2's lattice (a = 3.149 Å), and is 6.7 Å thick, with its lowest 50% of atoms held. In rev-vdW-DF2's tests of this slab with Cl, CO and an adatom, a finer k-mesh than the energies' moved an energy of adsorption by up to 0.03 eV (1.5%), a wider cell (where the site was the same) by 0.02 eV (0.8%), and more held layers by 0.02 eV (0.9%), where the percentages are of those energies' mean size. ", "method": "Plane-wave PAW DFT in our DFT code. rev-vdW-DF2 made the structures and vibrations, from starts that learned potentials proposed, and r²SCAN+rVV10, optB88-vdW and RPBE are single points on those structures. optB88-vdW is close kin to rev-vdW-DF2, so their agreement shows little. RPBE has no dispersion, so it binds large fragments too weakly, to the slab and to each other. A star marks what is adsorbed. Energies are electronic, with no zero-point energy unless they say so. PET-MAD ran with D3 dispersion. The slab is Mo64, with its lowest 32 atoms held, in a cell of 1.12 nm² by 22.5 Å, with a dipole correction. Its k-mesh is 2×2 shifted for structures and 3×3 for energies, which are extrapolated from a Gaussian smearing of 0.2 eV. Each energy had a search for lower electronic states. rev-vdW-DF2's also tested for a magnet, and the other methods have spin only where it found one. In a bond or a structure the slab's atoms are marked (s) and the layer's (l), and z is from the slab's highest atom under the layer alone. Atoms count as bonded within 1.22 times the sum of their covalent radii plus 0.1 Å, and hollows of different stacking aren't told apart. Wavenumbers are with the slab held still, so by the reduced mass the stretch of a bond to one of its atoms is too low, by up to about half where that atom is much the lighter. The layer is held still too, so the stretch of a heavy atom's bond to one of its light atoms can be several times too low. The layer serves as the surface. Its atoms stay near their places in the lowest arrangement found in which all touch the slab, and none of the slab's moves by over about 1.8 Å. Each energy is taken against that layer alone. Whatever the equation names is added to the whole layer. Whether such a layer would form, or last at a process's temperature, isn't tested here. Each reactant and product is at its lowest found, in a cell of its own with the whole layer.", "the_layer_alone_in_rev-vdW-DF2": {"copies_by_their_bonds": {"B to 3 Mo": 22, "B to 4 Mo": 4}, "contacts_of_bonding_length_between_copies": {"B–B": 40}}, "search": "The learned potential PET-MAD began 18 scans and 40 guesses with the bonds half made, and refined the lowest. DFT tried 3 of its lowest paths, and a lower one may exist. Moves between sites are taken to be faster than the step.", "known_errors": ["Against 15 barriers of small molecules on Ru, Rh, Ir and NiAl, derived from measurements (three are those of functionals that match molecular beams, one of them RPBE), the mean absolute error was 0.41 eV (46% of the mean size) in rev-vdW-DF2, 0.50 (55%) in r²SCAN+rVV10, 0.35 (39%) in optB88-vdW and 0.16 (18%) in RPBE. On average rev-vdW-DF2 put the 7 from the gas 0.56 eV (77%) too low, the 5 splittings on the surface 0.29 eV (31%) too low and the 3 recombinations 0.28 eV (22%) too high. In rev-vdW-DF2, 29 differences between them of over 0.2 eV (0.87 on average) were 58% off, and 86% had the right sign. So rev-vdW-DF2 missed our pass mark (0.2 eV and 25%, with differences under 50% off and 85% right in sign). RPBE met it. Trends between faces are barely tested. No measured case had a halogen, a precursor or a large ligand, or was on Mo or a silicide.", "That check is of clean faces. Among spectators only two values were checked, water's binding among O on Ru and CO's barrier to burning among O on Rh (with 0.44 of a layer, against the measured 0.5), and the mean absolute error was 0.18 eV (20% of the mean size) in rev-vdW-DF2, 0.33 (37%) in r²SCAN+rVV10, 0.18 (21%) in optB88-vdW and 0.27 (30%) in RPBE. These are too few for a pass.", "A lower arrangement may exist. A fragment that is no step's reactant has seldom had such a start.", "Of 161 random states and tops on covered faces, a search twice as long from another seed found one lower by over 0.1 eV for 29 (18%), by 1.12 eV at most, and only a higher one for 25. It found one for 1 of the 2 that had none.", "In 14 random cases with no spin in the narrower cells, VASP's r²SCAN+rVV10 gave the saddles' heights over their two ends within 0.008 eV of this program's on average (1.0% of their mean size), and 0.04 eV at worst."], "outcome": "The top is a saddle that was converged on DFT's forces, with a negative curvature along its mode. DFT relaxations from its two sides gave the structures before and after it. Those could stop at 0.05 eV/Å, so either may be a shelf and no true minimum.", "top_above_the_reactants_eV": {"covered": {"rev-vdW-DF2": 0.18, "r²SCAN+rVV10": 0.22, "optB88-vdW": 0.16, "RPBE": 0.17, "range": "0.06 eV, 33% of their mean size (0.06 eV without RPBE)"}, "clean": {"rev-vdW-DF2": 0.62, "r²SCAN+rVV10": 0.69, "optB88-vdW": 0.56, "RPBE": 0.59}}, "top_above_the_free_molecule_eV": {"covered": {"rev-vdW-DF2": -0.33, "r²SCAN+rVV10": -0.1, "optB88-vdW": -0.42, "RPBE": 0.85, "range": "1.27 eV, 299% of their mean size (0.32 eV without RPBE)", "signs": "differ, but only by RPBE's"}, "clean": {"rev-vdW-DF2": -0.99, "r²SCAN+rVV10": -1.11, "optB88-vdW": -0.94, "RPBE": -0.19}}, "top_above_the_products_eV": {"covered": {"rev-vdW-DF2": 2.32, "r²SCAN+rVV10": 2.58, "optB88-vdW": 2.42, "RPBE": 2.3, "range": "0.28 eV, 12% of their mean size (0.26 eV without RPBE)"}, "clean": {"rev-vdW-DF2": 2.59, "r²SCAN+rVV10": 2.78, "optB88-vdW": 2.63, "RPBE": 2.6}}, "reaction_energy_eV": {"covered": {"rev-vdW-DF2": -2.15, "r²SCAN+rVV10": -2.36, "optB88-vdW": -2.27, "RPBE": -2.12, "range": "0.24 eV, 11% of their mean size (0.21 eV without RPBE)", "signs": "agree"}, "clean": {"rev-vdW-DF2": -1.97, "r²SCAN+rVV10": -2.1, "optB88-vdW": -2.07, "RPBE": -2.01}}, "rise_of_the_top_from_the_clean_face_eV": {"rev-vdW-DF2": 0.66, "r²SCAN+rVV10": 1.01, "optB88-vdW": 0.51, "RPBE": 1.04, "range": "0.53 eV, 66% of their mean size (0.50 eV without RPBE)", "signs": "agree"}, "rates": {"about": "By transition-state theory, at kT/h over the highest in free energy of the top and the two sides, with no tunnelling, diffusion or count of equivalent paths. Where two fragments meet, a constant is per site, and is to be multiplied by both coverages. The adsorbate's atoms vibrate harmonically on a rigid slab, with imaginary modes and those under 50 cm⁻¹ raised to that, which understates the entropy of what is loosely bound. They leave out the layer's own vibrations and the entropy of its arrangements.", "°C": [200, 300, 400], "forward": {"rev-vdW-DF2_zero_point_change_to_the_top_eV": -0.05, "rev-vdW-DF2_prefactor_over_the_top_at_300_°C_per_s": "1.1e+13", "log10_rate_constant_per_s": {"rev-vdW-DF2": [11.6, 11.9, 12.1], "r²SCAN+rVV10": [11.2, 11.6, 11.8], "optB88-vdW": [11.9, 12.1, 12.3], "RPBE": [11.7, 12.0, 12.2], "range": [0.7, 0.5, 0.5], "range_without_RPBE": [0.7, 0.5, 0.5]}}, "backward": {"rev-vdW-DF2_zero_point_change_to_the_top_eV": -0.05, "rev-vdW-DF2_prefactor_over_the_top_at_300_°C_per_s": "7.1e+12", "log10_rate_constant_per_s": {"rev-vdW-DF2": [-11.4, -7.2, -4.1], "r²SCAN+rVV10": [-14.2, -9.4, -6.1], "optB88-vdW": [-12.5, -8.0, -4.9], "RPBE": [-11.1, -6.9, -3.9], "range": [3.1, 2.5, 2.2], "range_without_RPBE": [2.8, 2.2, 2.0]}}, "from_the_gas": {"about": "Of an ideal gas that is trapped at every collision, and then either leaves or takes this step, on 15 sites a nm².", "collisions_per_site_and_s_at_10_Pa": [15000.0, 14000.0, 13000.0], "log10_chance_per_collision": {"rev-vdW-DF2": [-1.1, -1.6, -1.9], "r²SCAN+rVV10": [-3.5, -3.6, -3.6], "optB88-vdW": [-0.3, -0.8, -1.2], "RPBE": [-13.6, -12.0, -10.8], "range": [13.3, 11.2, 9.6], "range_without_RPBE": [3.2, 2.8, 2.4]}}}, "in_rev-vdW-DF2": {"apart": {"N2*": "N to 2 B and 1 Mo (×2)", "N*": "N to 2 B and 2 Mo"}, "along_the_path": {"before": {"eV_against_the_top_on_the_structures_mesh": -0.17, "parting_N1–N2_Å": 1.45, "bonded": "N to 2 B and 1 Mo (×2)"}, "top": {"eV_against_the_top_on_the_structures_mesh": 0.0, "parting_N1–N2_Å": 1.76, "bonded": "N to 2 B and 1 Mo (×2)"}, "after": {"eV_against_the_top_on_the_structures_mesh": -0.98, "parting_N1–N2_Å": 2.57, "bonded": "N to 2 B and 2 Mo (×2)"}}, "at_the_top": {"bonds_to_the_slab_Å": {"N1–B(l)": [1.42, 1.47], "N1–Mo(s)": [2.17], "N2–B(l)": [1.45, 1.46], "N2–Mo(s)": [2.27]}, "own_bonds_Å": {"N1–N2": 1.76}, "bader_charge_e": -3.08, "bader_charges_e": {"N1": -1.54, "N2": -1.53}, "work_function_eV": {"the_layer_alone": 5.95, "with_it": 5.79}, "wavenumbers_cm-1": "315i 356 495 585 873 990", "structure_Å": "N1 0.00 0.00 2.01; N2 -1.75 0.13 1.88; Mo(s) -0.64 -0.32 -0.05; B(l) 0.34 -1.43 1.95; B(l) 0.77 0.99 1.34; B(l) -2.31 -1.20 1.65; B(l) -2.50 1.27 1.37"}}, "notes": ["In RPBE the reactant lies above the free molecule at this structure, so barriers and rates from that state mean little there."], "run_times": ["a search for a fragment's layers with the learned potential PET-MAD (90 atoms): 1,291 s on 16 vCPUs (AMD EPYC).", "anneals by molecular dynamics, and relaxations with a learned potential, and not DFT (90 atoms): 108 s on one shared H100.", "relaxations with a learned potential, and not DFT (90 atoms): 1 s on one shared H100.", "rev-vdW-DF2 relaxation of a slab in our DFT code, 5 runs (90 atoms): 45 to 372 s each on 16 vCPUs (AMD EPYC, Intel Xeon).", "rev-vdW-DF2 single point on a slab in our DFT code, with a search for lower electronic states, 3 runs (90 to 92 atoms): 88 to 459 s each on 16 vCPUs (AMD EPYC, Intel Xeon).", "a search for a fragment's poses with the learned potential PET-MAD (92 atoms): 116 s on 16 vCPUs (AMD EPYC).", "a search for a step's saddles with the learned potential PET-MAD (92 atoms): 671 s on 16 vCPUs (AMD EPYC).", "rev-vdW-DF2 search for a saddle and its ends in our DFT code, with the learned potential PET-MAD choosing the steps (92 atoms): 928 s on 16 vCPUs (Intel Xeon).", "r²SCAN+rVV10 single point on a slab in our DFT code, with a search for lower electronic states, 2 runs (90 to 92 atoms): 140 to 150 s each on 16 vCPUs (AMD EPYC).", "optB88-vdW single point on a slab in our DFT code, with a search for lower electronic states, 2 runs (90 to 92 atoms): 36 to 195 s each on 16 vCPUs (AMD EPYC, Intel Xeon).", "RPBE single point on a slab in our DFT code, with a search for lower electronic states, 2 runs (90 to 92 atoms): 41 to 46 s each on 16 vCPUs (AMD EPYC).", "rev-vdW-DF2 force constants of an adsorbate by finite differences in our DFT code (92 atoms): 281 s on 16 vCPUs (Intel Xeon)."]}